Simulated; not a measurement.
{"reaction": "[Hf(OH)₆]²⁻ + C₂H₆O₂ ⇌ [Hf(C₂H₅O₂)(OH)₅]²⁻ + H₂O", "what": "Exchange of hydroxide, oxide or water for C₂H₆O₂, to give Hf(IV) with 1 × ethylene glycol, at a net charge of −2", "ligand": {"name": "ethylene glycol", "as_a_neutral_molecule": "C₂H₆O₂", "SMILES_without_its_movable_protons,_and_with_its_donors_numbered": "[O-:1]CC[O-:2]"}, "about": "An equilibrium in water at 25 °C and infinite dilution, of the sort that decides what wet etches, cleans and polishes dissolve and keep in solution. A complex here has one central atom, and is given in its lowest form found, with whatever number of bound waters that has. Ions and ligands are crossed to fill series, so many of these species would really precipitate, polymerise or react further, or form too slowly to be seen, and none of that is considered.", "series": ["Exchange of hydroxide, oxide or water for C₂H₆O₂, to give M(IV) with 1 × ethylene glycol, at a net charge of −2", "Exchange of hydroxide, oxide or water for L, with a charge of 0, to give Hf(IV) with 1 × L, at a net charge of −2", "Exchange of hydroxide, oxide or water for C₂H₆O₂, to give Hf(IV) with n × ethylene glycol, at a net charge of −2", "Exchange of hydroxide, oxide or water for C₂H₆O₂, to give Hf(IV) with 1 × ethylene glycol, at a net charge of q"], "method": {"solvent": "There are two models of the water, both inside a continuum. The fuller one gives each solute 12 explicit outer waters, beyond any that are bound to its centre. The other has no outer waters. The continuum has no hydrogen bonds, and hydrates small or highly charged ions too weakly, so without outer waters a reaction that neutralises charge is often too favourable by many powers of ten.", "structures": "The learned potential OrbMol-v2, with a cheap continuum and corrections from DFT, searched the number of bound waters, the donors, the protons' places, the shape and the conformation. The lowest forms were then relaxed in B3LYP-D4 by PySCF, in C-PCM water with SMD's radii, with def2-SVP on H to F, def2-TZVP on heavier atoms (less the main groups' f functions), and diffuse functions on N, chalcogens and halogens. They were ranked by their free energy in ωB97M-V, the main method, less 8 kJ/mol for each bound water, which is our estimate of its gain from outer waters. The lowest was given outer waters, as were any close second and any likely form with one or two more bound waters, which may last only among outer ones. The lowest of those was then taken, by that method and the potential's vibrations, or by DFT's own where those were in doubt. It's used in every method. The model with no outer waters uses the form from which that cluster was begun, which needn't be its own lowest. Except under its clusters, a species is described below as it is with no outer waters.", "outer_waters": "The learned potential searched about 250 arrangements of the outer waters on that form, and B3LYP-D4 relaxed the whole of the likeliest cluster in which the solute keeps its protons and ligands. Its vibrations are from one-sided differences of DFT's forces, less the potential's estimate of their anharmonic error. A solute X has the chemical potential of X(H₂O)₁₂, less that of (H₂O)₁₂ at a twelfth of the liquid's concentration. One minimum so stands for the liquid's many arrangements. Bound waters may come off as it relaxes, which leaves more than 12 outer ones, and those further ones are subtracted at water's own chemical potential. The solute's conformation isn't searched again among the waters, so it may keep an inner hydrogen bond that they would really open. A free ligand, or an ion with only water's ligands, usually has the mean of two or three independent searches. Any CCSD(T) value with outer waters is ωB97M-V's, plus what CCSD(T) changes in the reaction without them, in which each proton is for this counted as H₃O⁺ less H₂O. There is none if a species has another form among the waters.", "free_energies": "All methods share the terms for nuclear motion: a rigid rotor with B3LYP-D4's unscaled harmonic vibrations, from differences of its forces, with Grimme's free-rotor entropy for modes under about 100 cm⁻¹. Small imaginary wavenumbers, which waters' nearly free turns often give, count as real. The terms include the spin's multiplicity and the symmetry number, which for a complex and its clusters is that of its donors on the nearest ideal polyhedron, halved if it's chiral and its ligand isn't. A linear complex has the whole molecule's, if that is larger. Other forms, conformers and orbital degeneracy aren't counted. Solutes are at 1 mol/L, and water is the pure liquid.", "stand_ins": "So it searched again, with a closed-shell element standing in for the centre, for the forms and outer waters of [Hf(OH)₆]²⁻, and for the forms and outer waters of [Hf(C₂H₅O₂)(OH)₅]²⁻. DFT relaxed both results with the real element, and the second was taken if it was clearly lower or a new form.", "energies": "Final energies are single points by PySCF, in the def2-TZVPD basis with density fitting, in SMD's continuum of water at 25 °C, with SMD18's radii for Br and I and at least 2 Å for each metal. Elements past Kr have def2's scalar-relativistic core potentials, and there is no other relativity, no spin–orbit coupling and no counterpoise correction. The second continuum is C-PCM, with 1.2 times the van der Waals radii (1.32 Å for H, and at least 2.4 Å for metals) and no surface tensions. The values in a vacuum are on the same structures. There most ions with two or more negative charges don't bind their last electrons, which only the basis holds in. CCSD(T) is a composite estimate of its basis limit in a vacuum, with ωB97M-V's solvation energy added: Hartree–Fock in quadruple zeta, MP2's correlation extrapolated from triple and quadruple zeta (both by PySCF), and Psi4's DLPNO-CCSD(T) less its local MP2 in triple zeta, with its normal cut-offs, but for a tight one on pairs and looser ones on triples. The bases are jun-cc-pV(n+d)Z for H, B to F and Al to Cl, cc-pwCVnZ for the d block, and aug-cc-pwCVnZ less its highest diffuse shell for the heavier p block, with core potentials from Cu on. The d block's outer cores and the heavier p block's d shells are correlated, and other cores are frozen. On 14 small reactions of ours, the local approximation was 0.014 eV (0.6% of their mean size) from canonical CCSD(T) on average, and at most 0.04 eV (3%), and bound every complex a little too weakly.", "water": "With outer waters, a water molecule's chemical potential is the step from (H₂O)₁₂ to (H₂O)₁₃, by the means of about 16 searches of each. Without them, it's that of one molecule in the continuum, at 55.34 mol/L.", "properties": "Charges, spins and Wiberg's bond orders are of ωB97M-V's orbitals in SMD, in intrinsic atomic orbitals that are built on the free atoms' Hartree–Fock orbitals. The frontier levels are that calculation's too, where the lowest empty one is often a diffuse state, and the dipole is about the centre of mass.", "tests": "Of 464 species that were searched again with twice the starts, 13 came out over 14 kJ/mol lower with outer waters, which is 2.5 powers of ten in a constant, and 13 as much higher. The largest fall was 25 kJ/mol. Of 925 searches of outer waters on ions that had several, 1 ended over 25 kJ/mol above their middle one, or the lower of two. Such a stray is left out, but wouldn't be noticed in a complex with a ligand, which nearly always has only one. In 189 reactions with no outer waters, ωB97M-V/def2-QZVPPD was 2.9 kJ/mol from the main method on average (4.2% of their free energies' mean size). In 189 reactions with no outer waters, ωB97M-V by Psi4 was 0.9 kJ/mol from the main method on average (1.3% of their free energies' mean size).", "runs": "The runs below include those on rival forms, whose warnings needn't apply to the forms that are used."}, "doubts": ["Some of these results are doubtful; see the notes after them."], "results": [{"model": "with 12 outer waters", "equation": "[Hf(OH)₆]²⁻ + C₂H₆O₂ ⇌ [Hf(C₂H₅O₂)(OH)₅]²⁻ + H₂O", "known_error": "We found too few measured constants of this sort to check it. As a rough guide, this is the check of our binding constants. Against 553 binding constants that were measured, or follow from measured constants, ωB97M-V's values with 12 outer waters were 2.5 powers of ten off on average (50% of their mean size), with a mean error of +1.8.", "scatter": "Independent searches of one solute's outer waters scatter by about 6 kJ/mol, which here is a standard deviation of about 1.3 in the value.", "log₁₀ K of exchange": {"ωB97M-V": 1.3, "PBE0-D3(BJ)": 1.6, "r²SCAN-D4": 1.7, "CCSD(T)": 1.2}, "agreement": "The 4 methods agree in sign, and span 0.5, or 38% of ωB97M-V's value. They share the structures and the model of the water, whose errors aren't in that spread."}, {"model": "with no outer waters", "equation": "[Hf(OH)₆]²⁻ + C₂H₆O₂ ⇌ [Hf(C₂H₅O₂)(OH)₅]²⁻ + H₂O", "known_error": "We found too few measured constants of this sort to check it. As a rough guide, this is the check of our binding constants. Against 553 binding constants that were measured, or follow from measured constants, ωB97M-V's values with no outer waters were 9.3 powers of ten off on average (185% of their mean size), with a mean error of +9.3.", "log₁₀ K of exchange": {"ωB97M-V": 0.8, "PBE0-D3(BJ)": 1.4, "r²SCAN-D4": 1.6, "LC-ωPBE-D3(BJ)": 0.8, "CCSD(T)": 0.7}, "agreement": "The 5 methods agree in sign, and span 0.9. They share the structures and the model of the water, whose errors aren't in that spread.", "in_another_continuum": {"ωB97M-V in C-PCM": 2.6}}], "free_energy's_parts_kJ_per_mol": {"ωB97M-V energy in a vacuum": -102.1, "ωB97M-V SMD solvation": 80.1, "B3LYP-D4 nuclear motion, with spin and symmetry": 17.5, "total with no outer waters": -4.4, "ωB97M-V change to the model with outer waters": -2.9, "total with 12 outer waters": -7.3}, "species": [{"species": "[Hf(OH)₆]²⁻", "spin": "singlet", "coordination_number": 6, "shape": "octahedral", "bonds_to_the_centre": [{"donor": "OH", "B3LYP-D4_lengths_Å": [2.108, 2.112, 2.114, 2.118, 2.126, 2.126], "ωB97M-V_bond_orders": [0.65, 0.64, 0.63, 0.62, 0.61, 0.61]}], "ωB97M-V_charges_e": {"Hf": 1.63, "OH, on average": -0.6}, "most_positive_proton": {"on": "O", "ωB97M-V_charge_e": 0.374, "B3LYP-D4_bond_length_Å": 0.967}, "ωB97M-V_levels_eV": {"highest filled": -9.742, "lowest empty": 0.902}, "ωB97M-V_dipole_D": 4.45, "ωB97M-V_SMD_solvation_energy_kJ_per_mol": -929.7, "CCSD_T1_diagnostic": 0.016, "B3LYP-D4_zero_point_energy_kJ_per_mol": 187.4, "B3LYP-D4_symmetric_stretch_of_the_bonds_to_the_centre_cm⁻¹": 537, "symmetry_number": 24, "searched": {"relaxations by the learned potential": 528, "constitutions ranked by DFT": 17, "forms that DFT began to relax": 11}, "its_clusters_with_outer_waters": [{"hydrogen_bonds_given_to_the_outer_waters": 6, "hydrogen_bonds_taken_from_them": 11, "ωB97M-V_charge_on_them_e": -0.8, "B3LYP-D4_bonds_to_the_centre_Å": {"OH": [2.093, 2.116, 2.118, 2.132, 2.136, 2.139]}, "ωB97M-V_chemical_potential_less_that_with_no_outer_waters_kJ_per_mol": -43.4}, {"hydrogen_bonds_given_to_the_outer_waters": 4, "hydrogen_bonds_taken_from_them": 11, "ωB97M-V_charge_on_them_e": -0.84, "B3LYP-D4_bonds_to_the_centre_Å": {"OH": [2.063, 2.105, 2.118, 2.138, 2.14, 2.162]}, "ωB97M-V_chemical_potential_less_that_with_no_outer_waters_kJ_per_mol": -56.5}, {"hydrogen_bonds_given_to_the_outer_waters": 4, "hydrogen_bonds_taken_from_them": 11, "ωB97M-V_charge_on_them_e": -0.83, "B3LYP-D4_bonds_to_the_centre_Å": {"OH": [2.102, 2.112, 2.114, 2.127, 2.134, 2.139]}, "ωB97M-V_chemical_potential_less_that_with_no_outer_waters_kJ_per_mol": -53.1}]}, {"species": "C₂H₆O₂", "spin": "singlet", "the_ligands'_movable_protons_are_on": {"alcohol O": 2}, "most_positive_proton": {"on": "O", "ωB97M-V_charge_e": 0.4, "B3LYP-D4_bond_length_Å": 0.97}, "ωB97M-V_most_negative_donor's_charge_e": -0.66, "ωB97M-V_levels_eV": {"highest filled": -10.149, "lowest empty": 1.141}, "ωB97M-V_dipole_D": 3.26, "ωB97M-V_SMD_solvation_energy_kJ_per_mol": -40.4, "CCSD_T1_diagnostic": 0.0103, "B3LYP-D4_zero_point_energy_kJ_per_mol": 222.2, "symmetry_number": 1, "searched": {"relaxations by the learned potential": 132, "constitutions ranked by DFT": 1, "forms that DFT began to relax": 4}, "its_clusters_with_outer_waters": [{"hydrogen_bonds_given_to_the_outer_waters": 2, "hydrogen_bonds_taken_from_them": 3, "ωB97M-V_charge_on_them_e": -0.06, "ωB97M-V_chemical_potential_less_that_with_no_outer_waters_kJ_per_mol": 10.6}, {"hydrogen_bonds_given_to_the_outer_waters": 2, "hydrogen_bonds_taken_from_them": 3, "ωB97M-V_charge_on_them_e": -0.03, "ωB97M-V_chemical_potential_less_that_with_no_outer_waters_kJ_per_mol": 19.2}, {"hydrogen_bonds_given_to_the_outer_waters": 2, "hydrogen_bonds_taken_from_them": 3, "ωB97M-V_charge_on_them_e": -0.04, "ωB97M-V_chemical_potential_less_that_with_no_outer_waters_kJ_per_mol": 11.1}]}, {"species": "[Hf(C₂H₅O₂)(OH)₅]²⁻", "spin": "singlet", "coordination_number": 6, "shape": "octahedral", "opposite_each_other": ["OH and OH", "OH and OH", "OH and alcohol O of C₂H₅O₂"], "bonds_to_the_centre": [{"donor": "alcohol O of C₂H₅O₂", "B3LYP-D4_lengths_Å": [2.048], "ωB97M-V_bond_orders": [0.73]}, {"donor": "OH", "B3LYP-D4_lengths_Å": [2.111, 2.113, 2.125, 2.126, 2.149], "ωB97M-V_bond_orders": [0.65, 0.64, 0.61, 0.6, 0.55]}], "ωB97M-V_charges_e": {"Hf": 1.59, "C₂H₅O₂": -0.63, "OH, on average": -0.59}, "the_ligands'_movable_protons_are_on": {"alcohol O": 1}, "most_positive_proton": {"on": "O", "ωB97M-V_charge_e": 0.375, "B3LYP-D4_bond_length_Å": 0.966}, "ωB97M-V_levels_eV": {"highest filled": -9.162, "lowest empty": 0.9}, "ωB97M-V_dipole_D": 2.62, "ωB97M-V_SMD_solvation_energy_kJ_per_mol": -859.2, "CCSD_T1_diagnostic": 0.015, "B3LYP-D4_zero_point_energy_kJ_per_mol": 351.7, "symmetry_number": 4, "searched": {"relaxations by the learned potential": 352, "constitutions ranked by DFT": 36, "forms that DFT began to relax": 18}, "other_forms": [{"form": "[Hf(C₂H₄O₂)(OH)₄]²⁻", "spin": "singlet", "shape": "octahedral", "donors": {"alcohol O of C₂H₄O₂": 2, "OH": 4}, "free_energy_above_it_with_no_outer_waters_kJ_per_mol": {"ωB97M-V": -5.1, "PBE0-D3(BJ)": -4.2, "r²SCAN-D4": -3.6, "LC-ωPBE-D3(BJ)": -6.1}}], "B3LYP-D4_harmonic_wavenumbers_cm⁻¹": "34 47 79 103 117 136 138 152 159 172 180 202 212 215 216 227 250 300 348 358 398 406 413 420 493 500 507 517 533 538 550 870 875 910 1079 1106 1154 1251 1285 1377 1397 1448 1456 1472 2942 2974 2993 3057 3080 3826 3829 3832 3836 3836", "B3LYP-D4_atoms_Å": "Hf 0.000 0.000 0.000; O -1.808 -0.304 0.912; C -3.170 -0.609 0.886; C -3.669 -1.046 -0.488; O -3.080 -2.260 -0.938; H -3.398 -1.417 1.613; H -3.776 0.270 1.192; H -4.760 -1.202 -0.438; H -3.481 -0.234 -1.218; O 0.593 1.513 1.351; O 1.669 0.262 -1.291; O -0.892 1.460 -1.237; O 1.139 -1.272 1.266; O -0.519 -1.713 -1.190; H -2.101 -2.095 -1.081; H 1.136 1.259 2.109; H 2.422 -0.316 -1.112; H -0.332 1.912 -1.883; H 1.165 -2.204 1.012; H -0.020 -1.877 -2.001", "forms_compared_with_outer_waters": {"about": "Each is from its own search, and as DFT left it. Their free energies are by ωB97M-V and the learned potential's vibrations, and are unsure by about 10 kJ/mol. ", "forms": [{"form": "[Hf(C₂H₅O₂)(OH)₅]²⁻", "spin": "singlet", "shape": "octahedral", "donors": {"alcohol O of C₂H₅O₂": 1, "OH": 5}, "the_ligands'_movable_protons_are_on": {"alcohol O": 1}, "free_energy_kJ_per_mol": 0}, {"form": "[Hf(C₂H₄O₂)(OH)₄]²⁻", "spin": "singlet", "shape": "octahedral", "donors": {"alcohol O of C₂H₄O₂": 2, "OH": 4}, "free_energy_kJ_per_mol": 8}]}, "its_clusters_with_outer_waters": [{"hydrogen_bonds_given_to_the_outer_waters": 5, "hydrogen_bonds_taken_from_them": 11, "ωB97M-V_charge_on_them_e": -0.79, "B3LYP-D4_bonds_to_the_centre_Å": {"alcohol O of C₂H₅O₂": [2.05], "OH": [2.082, 2.119, 2.145, 2.148, 2.156]}, "ωB97M-V_chemical_potential_less_that_with_no_outer_waters_kJ_per_mol": -49.3}], "the_first_cluster's_B3LYP-D4_atoms_Å": "Hf 0.000 0.000 0.000; O -1.806 -0.067 0.967; C -3.191 -0.289 0.895; C -3.664 -0.752 -0.474; O -3.145 -2.033 -0.842; H -3.490 -1.041 1.650; H -3.739 0.643 1.134; H -4.762 -0.835 -0.463; H -3.386 -0.006 -1.238; O 0.735 1.722 0.908; O 1.712 -0.115 -1.288; O -0.862 1.134 -1.569; O 1.054 -1.073 1.534; O -0.549 -1.909 -0.839; H -2.135 -1.982 -0.874; H 1.545 1.741 1.450; H 2.541 -0.320 -0.827; H -0.204 1.656 -2.061; H 0.832 -2.020 1.565; H -0.118 -2.118 -1.684; O 3.111 1.588 2.695; H 2.474 1.126 3.282; H 3.456 0.862 2.129; O 3.626 -0.615 1.018; H 2.687 -0.889 1.238; H 4.189 -1.342 1.320; O -3.440 -2.182 -3.534; H -3.138 -3.050 -3.841; H -3.386 -2.226 -2.545; O 1.705 2.054 -2.834; H 1.701 1.730 -3.746; H 1.797 1.231 -2.272; O -1.129 3.227 2.085; H -1.445 2.559 2.728; H -0.385 2.732 1.635; O 1.093 0.059 3.917; H 1.318 -0.598 4.592; H 1.071 -0.443 3.043; O -1.403 -0.260 -3.870; H -1.313 0.208 -3.001; H -2.123 -0.918 -3.751; O -1.598 0.805 3.558; H -0.680 0.586 3.828; H -1.647 0.455 2.633; O -2.497 3.030 -0.416; H -1.928 2.342 -0.846; H -2.111 3.124 0.482; O -3.008 -4.062 1.084; H -2.029 -4.060 1.153; H -3.181 -3.349 0.428; O 1.016 -1.636 -3.431; H 0.180 -1.182 -3.683; H 1.360 -1.087 -2.679; O -0.192 -3.736 1.040; H -0.299 -3.109 0.262; H 0.336 -4.476 0.704"}], "notes_on_the_results": {"doubts": ["[Hf(OH)₆]²⁻: In a cluster with outer waters: It has an imaginary wavenumber of 114i cm⁻¹, which was counted as real, so it may not be a minimum."]}, "run_times": ["a search by a learned potential (OrbMol-v2, with a cheap continuum), with single points by B3LYP-D4 in C-PCM water in PySCF, 3 runs (3 to 13 atoms): 18 to 132 s each on 8 vCPUs (AMD EPYC).", "relaxation of the likeliest forms by B3LYP-D4 in C-PCM water, in PySCF, 5 runs (13 to 23 atoms): 139 to 773 s each on 8 vCPUs (AMD EPYC).", "a search by a learned potential (OrbMol-v2, with a cheap continuum), with single points and forces by B3LYP-D4 in C-PCM water in PySCF, 2 runs (19 to 26 atoms): 246 to 637 s each on 8 vCPUs (AMD EPYC).", "a search by a learned potential (OrbMol-v2, with a cheap continuum and a closed-shell stand-in for the centre), with single points by B3LYP-D4 in C-PCM water in PySCF (13 atoms): 66 s on 8 vCPUs (Intel Xeon).", "a search by a learned potential (OrbMol-v2, with a cheap continuum and a closed-shell stand-in for the centre), with single points and forces by B3LYP-D4 in C-PCM water in PySCF, 2 runs (19 to 26 atoms): 197 to 454 s each on 8 vCPUs (AMD EPYC).", "relaxation of the likeliest forms by B3LYP-D4 in C-PCM water, in PySCF, 2 runs (3 to 10 atoms): 17 to 72 s each on 4 vCPUs (AMD EPYC).", "vibrations by B3LYP-D4 in C-PCM water, in PySCF, 2 runs (3 to 10 atoms): 5 to 59 s each on 4 vCPUs (AMD EPYC).", "def2-TZVPD single points in PySCF, in four functionals in SMD water, and in ωB97M-V also in C-PCM and a vacuum, 11 runs (3 to 20 atoms): 11 to 703 s each on 4 vCPUs (AMD EPYC, Intel Xeon).", "vibrations by B3LYP-D4 in C-PCM water, in PySCF, 3 runs (13 to 20 atoms): 157 to 472 s each on 16 vCPUs (AMD EPYC, Intel Xeon).", "a search for forms with more bound waters by a learned potential (OrbMol-v2, with a cheap continuum), with single points by B3LYP-D4 in C-PCM water in PySCF, 2 runs (19 to 26 atoms): 61 to 131 s each on 8 vCPUs (AMD EPYC).", "a search of outer waters by a learned potential (OrbMol-v2, with a cheap continuum), 8 runs (46 to 56 atoms): 451 to 1,081 s each on 32 vCPUs (AMD EPYC, Intel Xeon).", "relaxation with outer waters by B3LYP-D4 in C-PCM water, in PySCF, 13 runs (46 to 56 atoms): 384 to 1,244 s each on 16 vCPUs (AMD EPYC, Intel Xeon).", "a search of outer waters by a learned potential (OrbMol-v2, with a cheap continuum), with a closed-shell stand-in for the centre, 5 runs (49 to 56 atoms): 694 to 1,535 s each on 32 vCPUs (AMD EPYC, Intel Xeon).", "vibrations with outer waters by B3LYP-D4 in C-PCM water, in PySCF, 11 runs (46 to 56 atoms): 1,106 to 2,942 s each on 32 vCPUs (AMD EPYC, Intel Xeon).", "def2-TZVPD single points in PySCF, in three functionals in SMD water, 7 runs (46 to 53 atoms): 429 to 1,428 s each on 16 vCPUs (AMD EPYC, Intel Xeon).", "def2-TZVPD single points in PySCF, in three functionals in SMD water (56 atoms): 770 s on 32 vCPUs (Intel Xeon)."]}